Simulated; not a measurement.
{"formula": "TiOI", "space_group": "Pmmn", "property": "effective masses", "method": {"name": "r²SCAN+U+rVV10 without spin–orbit coupling or phonons, as the bare bands' conductivity masses, averaged over each edge's carriers at 300 K", "program": "The DFT code and BoltzTraP2 26.3.1"}, "notes": ["The layers lie in the ab plane.", "A carrier's mass is the harmonic mean over directions.", "The distance to the next band is the least at one k-point, among the states within 0.1 eV of the edge.", "A density-of-states mass is that of one band with both spins which would hold as many carriers.", "The moments are held in their order, which a real crystal may have lost at 300 K. Another order, even of nearly the same energy, can halve or double a heavy mass.", "Values are capped at 50 mₑ. A heavier mass is only rough, and the interpolation's noise can make it far too light.", "These masses can depend strongly on the U, and with the same U two codes differed by a quarter in one of our tests. Real carriers in such a crystal may hop as small polarons, which are left out.", "Coordinates of k are in the reciprocal axes of the conventional cell.", "The remaining notes are on the crystal's structure and ground state.", "r²SCAN+U+rVV10 can choose the wrong magnetic order, or give one to a crystal that really has none.", "A U can give moments to a compound with one d electron that really has none, as it does the metal SrVO₃, and VO₂, whose ions really pair."], "caution": "Some of these results are doubtful; see the notes after them.", "structure": {"origin_choice": 2, "cell": {"a": 3.717, "b": 3.813, "c": 9.16}, "sites": [["Ti", "2a", 0.25, 0.25, 0.0971], ["O", "2b", 0.25, 0.75, 0.0431], ["I", "2b", 0.25, 0.75, 0.6776]], "relaxed_in": "r²SCAN+U+rVV10 (U = 1.4 eV on Ti)", "starting_structure": "a calculated one from the Open Quantum Materials Database"}, "values": {"electron_mass_mₑ": 1.3, "electron_masses_by_direction_mₑ": {"along b": 0.58, "along a": 1.8, "along c": "over 50"}, "electron_mass_within_layers_mₑ": 0.88, "electron_density_of_states_mass_mₑ": 1.8, "effective_density_of_conduction_states_at_300_K_per_cm3": 5.8e+19, "conduction_bottom_at": "Γ", "distance_to_the_next_conduction_band_of_its_spin_eV": 0.98, "distance_to_the_conduction_bottom_of_the_other_spin_eV": 0.7, "hole_mass_mₑ": 3.2, "hole_masses_by_direction_mₑ": {"along a": 1.5, "along b": 4.7, "along c": 16}, "hole_mass_within_layers_mₑ": 2.3, "hole_density_of_states_mass_mₑ": 6.0, "effective_density_of_valence_states_at_300_K_per_cm3": 3.7e+20, "valence_top_at": "near k = (0.23, 0.15, 0.03)", "distance_to_the_next_valence_band_of_its_spin_eV": 0.15, "distance_to_the_valence_top_of_the_other_spin_eV": 0.32}, "ground_state": {"method": "r²SCAN+U+rVV10", "program": "dft", "energy_above_hull_meV_per_atom": 16, "magnetic_order": "ferromagnetic", "kind_of_order_is_decided_in_this_method": false}, "notes_on_the_results": {"notes": ["Electrons, whose edge lies at Γ: 0.58 mₑ along b, 1.81 along a and 1800 along c, with a harmonic mean of 1.31. Within the layers the mass runs from 0.58 mₑ along b to 1.81 along a, with a harmonic mean of 0.88. Their density-of-states mass, that of one band with both spins which would hold as many carriers as all their valleys do, is 1.76 mₑ. At the edge's own wavevector, the next band of its spin lies 1.11 eV higher. Among the states within 0.1 eV of the edge, that vertical distance falls to about 0.98 eV. The other spin's edge lies about 0.70 eV higher.", "The gap of these bands, 0.87 eV, is well under HSE06's, 1.74, but HSE06 can overstate the gaps of such compounds, so either may be the nearer.", "The remaining notes are on the crystal's structure and ground state.", "The magnetic order is undecided, since the lowest states are too close to rank with confidence.", "The magnetic order is in doubt, since the runs that ranked the orders may have filled the orbitals differently."], "on_the_method": {"known_error": "We have no test on magnets or on bands as narrow as its holes', whose masses depend strongly on the functional and the U, and whose real carriers often hop as small polarons."}}, "run_times": {"this_property": ["r²SCAN+U+rVV10 single point with band energies, 5 runs (6 atoms, 128 k-points, spin-polarised): from 9 s (bands at 267 k-points) to 26 s (bands at 320 k-points) on 16 vCPUs, summing to 92 s.", "r²SCAN+U+rVV10 single point with band energies (6 atoms, 128 k-points, bands at 2 k-points, spin-polarised): 21 s on 4 vCPUs (Intel Xeon).", "BoltzTraP2, band interpolation and Boltzmann transport (6 atoms, 7 bands, 638 irreducible k-points): 8 s on 4 vCPUs (AMD EPYC).", "Together these used 26 vCPU-minutes."]}}